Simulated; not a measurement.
{"formula": "C8H14F2O5", "space_group": "P-1", "property": "Bader charges", "method": {"name": "r²SCAN+rVV10, with Bader's analysis of the density", "program": "our DFT code", "known_error": "In our tests on over 100 crystals, our DFT code's and VASP's mean charges of an element differed by 0.01 e in the median, and by about 0.3 e at most, in perchlorates, where our DFT code's match a calculation with all the electrons."}, "notes": ["Sites are numbered by element in the order of the structure's list, and are given only where an element's atoms differ by 0.05 e or more.", "A Bader charge is not an oxidation state: in a salt it's usually smaller, and in an alloy it also counts how the atoms share the space.", "Our own script averages the atoms' charges, and gives any maximum of the density on a bond between two like atoms of a non-metal or metalloid to those atoms.", "The remaining notes are on the crystal's structure and ground state.", "In a crystal of molecules, the gap in r²SCAN+rVV10 was typically 35 to 45% narrower than by G₀W₀ in our tests."], "values": {"mean_charges_e": {"C": 0.6, "H": 0.17, "O": -1.17, "F": -0.68}, "charges_of_unlike_sites_e": {"C1": -0.01, "C2": 0.47, "C3": 1.14, "C4": 0.58, "C5": 0.52, "C6": 1.02, "C7": 0.5, "C8": 0.55, "H1": 0.03, "H2": 0.04, "H3": 0.01, "H4": 0.0, "H5": 0.06, "H6": 0.04, "H7": 0.07, "H8": 0.04, "H9": 0.06, "H10": 0.07, "H11": 0.1, "H12": 0.64, "H13": 0.64, "H14": 0.63, "O1": -1.15, "O2": -1.12, "O3": -1.18, "O4": -1.21, "O5": -1.19}, "mean_basin_volumes_Å3": {"C": 6.4, "H": 5.5, "O": 14.6, "F": 15.5}}, "structure": {"cell": {"a": 6.67, "b": 8.357, "c": 9.259, "alpha": 82.47, "beta": 71.98, "gamma": 78.32}, "sites": [["C", "2i", 0.0125, 0.3342, 0.2963], ["C", "2i", 0.0514, 0.7277, 0.5387], ["C", "2i", 0.2633, 0.1723, 0.8744], ["C", "2i", 0.3381, 0.3188, 0.9098], ["C", "2i", 0.3579, 0.9285, 0.7195], ["C", "2i", 0.3613, 0.7167, 0.3282], ["C", "2i", 0.4435, 0.0589, 0.7707], ["C", "2i", 0.456, 0.4057, 0.7615], ["H", "2i", 0.0255, 0.4637, 0.284], ["H", "2i", 0.0596, 0.2936, 0.5198], ["H", "2i", 0.0551, 0.8594, 0.5273], ["H", "2i", 0.1039, 0.6826, 0.7589], ["H", "2i", 0.1676, 0.2659, 0.238], ["H", "2i", 0.1964, 0.4032, 0.9703], ["H", "2i", 0.249, 0.7717, 0.2627], ["H", "2i", 0.2512, 0.9863, 0.6513], ["H", "2i", 0.2657, 0.8643, 0.8212], ["H", "2i", 0.3496, 0.4521, 0.6904], ["H", "2i", 0.4434, 0.9984, 0.1657], ["H", "2i", 0.4573, 0.3752, 0.2796], ["H", "2i", 0.4877, 0.1801, 0.4689], ["H", "2i", 0.4915, 0.3487, 0.0497], ["O", "2i", 0.2623, 0.6417, 0.4658], ["O", "2i", 0.4536, 0.846, 0.3607], ["O", "2i", 0.4752, 0.2575, 1.0004], ["O", "2i", 0.4675, 0.4658, 0.199], ["O", "2i", 0.4709, 0.184, 0.367], ["F", "2i", 0.1038, 0.2305, 0.8057], ["F", "2i", 0.1725, 0.086, 0.0059]], "relaxed_in": "r²SCAN+rVV10", "starting_structure": "a measured one from the Crystallography Open Database"}, "ground_state": {"method": "r²SCAN+rVV10", "program": "our DFT code", "energy_above_hull_meV_per_atom": 234, "magnetic_order": "none"}, "notes_on_the_results": {"notes": ["The basins leave out 3% of the cell, where the density is under 0.001 electrons per bohr³.", "The remaining notes are on the crystal's structure and ground state.", "Its volume ends 5% smaller than in the measured structure from which it began. The calculation leaves out thermal and zero-point expansion."]}, "run_times": {"this_property": ["Our DFT code, r²SCAN+rVV10 single point with Bader charges (58 atoms, 96 k-points): 50 s on 16 vCPUs (Intel Xeon)."]}}